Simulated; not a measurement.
{"reaction": "[LuI3]2 → 2 LuI3", "what": "Splitting the dimer of lutetium triiodide, in the gas", "about": "Each species is calculated as one uncharged molecule in vacuum, in its lowest form found, whatever its form in a real solid, liquid or vapour. Molecules are chosen to fill series, and some have never been made.", "series": ["Splitting the dimer of MI3, in the gas", "Splitting the dimer of LuZ3, in the gas"], "method": {"program": "The DFT code, in Gaussian basis sets, with all electrons and scalar relativity (X2C).", "structures": "Shapes, conformers and spins were searched with the learned potential OrbMol-v2. The lowest few of each spin were then relaxed in PBE0-D3(BJ), which also gave the harmonic vibrations. That used x2c-TZVPPall on C and H, and the energies' basis on other atoms.", "energies": "Single points on those structures, each with a search for lower electronic states, in x2c-TZVPPall (quadruple zeta from K on) with added diffuse functions, and with no counterpoise correction. Open shells are unrestricted, and so is a singlet where that lowers it. Each species has the spin that is lowest in ωB97M-V, which is the main method. ωB97M(2) is a double hybrid.", "CCSD(T)": "On restricted Hartree–Fock orbitals, in x2c-TZVPPall, plus MP2's change on going to x2c-QZVPPall with added diffuse functions. Hf to Hg instead have cc-pwCVTZ-PP and cc-pwCVQZ-PP, with core potentials. The valence is correlated, with any shells just under it, and the rest is frozen. It isn't extrapolated to a complete basis.", "thermal_terms": "An ideal gas at 1 bar, of rigid rotors with PBE0-D3(BJ)'s unscaled harmonic vibrations. The entropy of modes under about 100 cm⁻¹ is damped by Grimme's formula. Only one conformer counts, so entropies and free energies of floppy molecules are rough. All the methods share these terms, and the spin–orbit shift.", "charges_and_bond_orders": "Intrinsic charges and spin populations come from the DFT code's own form of intrinsic atomic orbitals, and bond orders are Wiberg–Mayer indices in similar orbitals.", "spin_orbit_coupling": "Its shift is that of self-consistent two-component PBE0, in a triple-zeta basis with spin–orbit core potentials on heavy atoms. A light degenerate radical has its first-order lowering instead, and a free F, Cl or Br atom has its hydride's shift plus that lowering (an atom's from the DFT code's built-in PBE atom)."}, "check_against_measurements": "This reaction counts as unchecked, as the check had too few cases like it. On 20 measured enthalpies of splitting dimers (halides of Li, Na, K, Al, Ga, In, Sn and Fe, and Al2Me6), ωB97M-V is off by a mean of 5 kJ/mol (3.1%), and passes the marks that were set beforehand.", "check_of_the_search": "Of 139 random reactions that were searched again, with 2.5 times the effort and other random starts, 0 of 263 species and 2 of 32 saddles came out over 4 kJ/mol lower. The largest fall in a barrier was 41 kJ/mol (13%). The reaction enthalpies moved by a mean of 0.1 kJ/mol (0.04%). That leaves out 1 whose repeat hadn't ended.", "products_less_reactants": {"enthalpy_at_298_K_kJ_per_mol": {"ωB97M-V": 201.5, "PBE0-D3(BJ)": 203.8, "r²SCAN-D4": 201.1, "ωB97M(2)": 212.1, "CCSD(T)": 210.1}, "agreement": "The 5 values agree on its sign. They span 11 kJ/mol, or 5% of ωB97M-V's.", "its_parts_kJ_per_mol": {"ωB97M-V electronic energy": 207.1, "spin–orbit shift": -0.6, "PBE0-D3(BJ) zero-point energy": -1.7, "heating to 298 K": -3.3}, "PBE0-D3(BJ)_entropy_at_298_K_J_per_mol_K": 183, "ωB97M-V_Gibbs_energy_at_1_bar_kJ_per_mol": {"298 K": 147, "500 K": 106, "700 K": 65}, "D3(BJ)_dispersion's_part_of_PBE0's_value_kJ_per_mol": 26.9}, "ceilings_on_the_rate": {"method": "A rough ceiling, as no path was searched: the equilibrium constant, times the rate at which the two products would rejoin if every collision of hard spheres 5 Å across did so, and at most kT/h. A barrier to rejoining, a change of spin or the need to line up makes the real rate lower, perhaps by powers of ten. It's the forward rate alone, in the high-pressure limit, so a small molecule at a reactor's pressure can be far slower, and a surface far faster. The rates aren't checked against measurements, and an error of 10 kJ/mol changes one 8-fold at 300 °C. The methods share their entropies, whose error can be tenfold too, and isn't in the spread.", "200 °C": {"log10_of_the_rate_per_s": {"ωB97M-V": -3.3, "PBE0-D3(BJ)": -3.5, "r²SCAN-D4": -3.2, "ωB97M(2)": -4.4, "CCSD(T)": -4.2}, "spread_across_methods_in_powers_of_ten": 1.2, "in_ωB97M-V": {"set_by": "the products' parting", "ΔH_kJ_per_mol": 199, "log10_of_the_prefactor_of_exp(−ΔH/RT)_per_s": 18.7}}, "300 °C": {"log10_of_the_rate_per_s": {"ωB97M-V": 0.7, "PBE0-D3(BJ)": 0.5, "r²SCAN-D4": 0.7, "ωB97M(2)": -0.3, "CCSD(T)": -0.1}, "spread_across_methods_in_powers_of_ten": 1.0, "in_ωB97M-V": {"set_by": "the products' parting", "ΔH_kJ_per_mol": 197, "log10_of_the_prefactor_of_exp(−ΔH/RT)_per_s": 18.7}}, "400 °C": {"log10_of_the_rate_per_s": {"ωB97M-V": 3.5, "PBE0-D3(BJ)": 3.3, "r²SCAN-D4": 3.5, "ωB97M(2)": 2.7, "CCSD(T)": 2.8}, "spread_across_methods_in_powers_of_ten": 0.8, "in_ωB97M-V": {"set_by": "the products' parting", "ΔH_kJ_per_mol": 195, "log10_of_the_prefactor_of_exp(−ΔH/RT)_per_s": 18.6}}}, "species": [{"species": "[LuI3]2", "name": "lutetium triiodide dimer", "formula": "I6Lu2", "spin": "singlet", "starts_relaxed": {"by the learned potential": 56, "by DFT, until clearly higher": 6}, "in_PBE0-D3(BJ)": {"bonds_to_the_centre": [{"ligand": "I", "count": 2, "binds": "bridging", "distances_Å": {"Lu–I": [2.937, 2.938]}, "sum_of_those_bonds'_orders": 1.31, "ligand's_intrinsic_charge_e": -0.17}, {"ligand": "I", "count": 4, "distances_Å": {"Lu–I": 2.744}, "bond_order": 1.13, "relaxed_force_constant_N_per_m": 148, "ligand's_intrinsic_charge_e": -0.28}], "angles_degrees": {"I–Lu–I": [93, 111, 117]}, "distance_between_the_centres_Å": 4.033, "bond_order_between_the_centres": 0.0, "centre's_charge_e": {"intrinsic": 0.74, "Bader": 1.91}, "dipole_moment_D": 0.01, "highest_filled_level_eV": -7.77, "orbital_gap_eV": 4.75, "zero_point_energy_kJ_per_mol": 9.4, "entropy_at_298_K_J_per_mol_K": 606, "strongest_harmonic_infrared_bands_[cm⁻¹,km/mol]": [[118, 13], [152, 15], [176, 67], [202, 64]], "atoms_Å": "Lu 0.000 0.000 0.000; I -0.474 0.767 -2.796; I 1.909 1.604 1.146; I -2.370 -0.294 1.353; Lu 0.645 -1.849 -3.526; I 1.123 -2.614 -0.730; I -1.269 -3.450 -4.669; I 3.014 -1.561 -4.882"}}, {"species": "LuI3", "name": "lutetium triiodide", "formula": "I3Lu", "spin": "singlet", "starts_relaxed": {"by the learned potential": 16, "by DFT, until clearly higher": 3}, "in_PBE0-D3(BJ)": {"bonds_to_the_centre": [{"ligand": "I", "count": 3, "distances_Å": {"Lu–I": 2.752}, "bond_order": 1.09, "relaxed_force_constant_N_per_m": 146, "ligand's_intrinsic_charge_e": -0.31}], "angles_degrees": {"I–Lu–I": [120]}, "centre's_charge_e": {"intrinsic": 0.93, "Bader": 1.94}, "dipole_moment_D": 0.0, "highest_filled_level_eV": -7.73, "orbital_gap_eV": 4.86, "zero_point_energy_kJ_per_mol": 3.9, "entropy_at_298_K_J_per_mol_K": 394, "strongest_harmonic_infrared_bands_[cm⁻¹,km/mol]": [[203, 77]], "atoms_Å": "Lu 0.000 0.000 0.000; I 1.322 -1.614 -1.794; I 0.043 2.733 -0.318; I -1.364 -1.118 2.113"}}], "notes_on_the_results": {"remarks": ["The dimer is bridged by 2 I."]}, "run_times": ["search over shapes, conformers and spins, with the learned potential OrbMol-v2, 2 runs (4 to 8 atoms): 19 to 39 s each on 4 vCPUs (AMD EPYC, Intel Xeon).", "PBE0-D3(BJ) relaxations and vibrations, in the DFT code (8 atoms): 2,775 s on 16 vCPUs (AMD EPYC).", "single points in four functionals, with PBE0's charges and bond orders, in the DFT code (8 atoms): 295 s on 16 vCPUs (AMD EPYC).", "PBE0-D3(BJ) relaxations and vibrations, in the DFT code (4 atoms): 559 s on 8 vCPUs (AMD EPYC).", "single points in four functionals, with PBE0's charges and bond orders, in the DFT code (4 atoms): 137 s on 8 vCPUs (AMD EPYC).", "PBE0 single points without and with spin–orbit coupling, in the DFT code (8 atoms): 43 s on 16 vCPUs (AMD EPYC).", "CCSD(T) in a triple-zeta basis, and MP2 in a quadruple-zeta one, in the DFT code (8 atoms): 37 s on one H200.", "PBE0 single points without and with spin–orbit coupling, in the DFT code (4 atoms): 26 s on 4 vCPUs (AMD EPYC).", "CCSD(T) in a triple-zeta basis, and MP2 in a quadruple-zeta one, in the DFT code (4 atoms): 76 s on 16 vCPUs (Intel Xeon)."]}